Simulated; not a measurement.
{"formula": "Sc3ZrC2Sb2", "space_group": "P3m1", "property": "Bader charges", "method": {"name": "r²SCAN, with Bader's analysis of the density", "program": "our DFT code", "known_error": "In our tests on over 100 crystals, our DFT code's and VASP's mean charges of an element differed by 0.01 e in the median, and by about 0.3 e at most, in perchlorates, where our DFT code's match a calculation with all the electrons."}, "notes": ["A Bader charge is not an oxidation state: in a salt it's usually smaller, and in an alloy it also counts how the atoms share the space.", "Our own script averages the atoms' charges, and gives any maximum of the density on a bond between two like atoms of a non-metal or metalloid to those atoms.", "Electrons between the atoms, as in an electride, count as an atom's unless the density has a maximum there.", "The values leave out spin–orbit coupling."], "structure": {"cell": {"a": 3.429, "c": 14.136}, "sites": [["Sc", "1a", 0, 0, 0], ["Sc", "1a", 0, 0, 0.3303], ["Sc", "1b", "1/3", "2/3", 0.4988], ["Zr", "1b", "1/3", "2/3", 0.8273], ["C", "1c", "2/3", "1/3", 0.4152], ["C", "1c", "2/3", "1/3", 0.9126], ["Sb", "1a", 0, 0, 0.6653], ["Sb", "1b", "1/3", "2/3", 0.1643]], "relaxed_in": "r²SCAN", "starting_structure": "a calculated one from the Open Quantum Materials Database"}, "values": {"mean_charges_e": {"Sc": 1.63, "Zr": 1.69, "C": -2.24, "Sb": -1.06}, "mean_basin_volumes_Å3": {"Sc": 10.7, "Zr": 13.7, "C": 17.8, "Sb": 31.2}}, "ground_state": {"method": "r²SCAN", "program": "our DFT code", "energy_above_hull_meV_per_atom": 96, "magnetic_order": "none"}, "run_times": {"this_property": ["Our DFT code, r²SCAN single point with Bader charges (8 atoms, 784 k-points): 28 s on 4 vCPUs (AMD EPYC)."]}}